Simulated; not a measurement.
{"formula": "Na2PbSnF6", "space_group": "R3", "property": "electric field gradients and quadrupole couplings", "method": {"name": "r²SCAN", "program": "dft", "known_error": "In our tests on 74 crystals, 83 quadrupole couplings of various elements lay typically 10% from the measured ones, and within 25% four times in five, though small ones can be far off."}, "notes": ["The gradients are for atoms at rest. Vzz is the tensor's principal value of largest size. A coupling is the size of eQVzz/h, for the isotope's tabulated quadrupole moment Q (Stone, IAEA, INDC(NDS)-0833, 2021). A site's number counts its element's sites in the structure's order.", "Spin–orbit coupling is left out, which can move the gradients at and beside Pb and Sn. In our tests it moved some heavy elements' by next to nothing, and Bi's in Bi₂Se₃ by over half.", "We haven't compared a gradient at Pb with measurement, so the known error doesn't cover it.", "The remaining notes are on the crystal's structure and ground state.", "Without spin–orbit coupling, the gap in r²SCAN of a halide of Tl or Pb is typically about 10% too narrow.", "With spin–orbit coupling a gap in r²SCAN is usually too narrow, so it needn't be nearer the real one than the gap without."], "structure": {"cell": {"a": 6.195, "c": 14.312}, "sites": [["Na", "3a", 0, 0, 0], ["Na", "3a", 0, 0, 0.5007], ["Pb", "3a", 0, 0, 0.2246], ["Sn", "3a", 0, 0, 0.725], ["F", "9b", 0.0424, 0.2719, 0.6231], ["F", "9b", 0.0415, 0.6047, 0.78]], "relaxed_in": "r²SCAN", "starting_structure": "a calculated one from the Alexandria database"}, "values": {"sites": {"Na1": {"Vzz_1e21_V_per_m2": 0.82, "asymmetry": 0.0, "Vzz_axis": "along c", "isotope": "23Na", "quadrupole_coupling_size_MHz": 2.07, "highest_NQR_line_MHz": 1.03}, "Na2": {"Vzz_1e21_V_per_m2": 0.77, "asymmetry": 0.0, "Vzz_axis": "along c", "isotope": "23Na", "quadrupole_coupling_size_MHz": 1.94, "highest_NQR_line_MHz": 0.968}, "Pb": {"Vzz_1e21_V_per_m2": -27.1, "asymmetry": 0.0}, "Sn": {"Vzz_1e21_V_per_m2": -22.4, "asymmetry": 0.0}, "F1": {"Vzz_1e21_V_per_m2": 6.81, "asymmetry": 0.24}, "F2": {"Vzz_1e21_V_per_m2": 5.41, "asymmetry": 0.19}}}, "ground_state": {"method": "r²SCAN", "program": "dft", "energy_above_hull_meV_per_atom": 36, "magnetic_order": "none"}, "run_times": {"this_property": ["r²SCAN single point with electric field gradients (10 atoms, 7×7×7 k-mesh): 33 s on 4 vCPUs (Intel Xeon)."]}}